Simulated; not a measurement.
{"formula": "Rb2NpI2Cl4", "space_group": "I4/mmm", "property": "magnetic ordering temperature, exchange couplings and magnons", "method": {"name": "r²SCAN+U (U = 1 eV on Np) fit to collinear orders' energies, with a classical Monte Carlo", "program": "The DFT code and UppASD 6.0.2", "known_error": "Our tests had too few crystals with such spins to give its error."}, "notes": ["The couplings are from the energies of collinear orders, with the relaxed crystal held. 10 runs were made, in cells of up to 36 atoms. The k-meshes have 9 to 18 points.", "The Curie–Weiss temperature is much rougher than an ordering temperature, and can have the wrong sign where couplings compete.", "With the same couplings, quantum spins S would have mean-field and Curie–Weiss temperatures (S + 1)/S times as large as these classical ones.", "With a U the couplings and magnons may still be too strong. Classical spins order too low, which can hide that in the temperature.", "The remaining notes are on the crystal's structure and ground state.", "The ground state's moments on neptunium are the spins alone, without the orbital moments that spin–orbit coupling brings. The real moments on neptunium, and their order, may be quite different, or they may vanish.", "With spin–orbit coupling a gap in r²SCAN+U is usually too narrow, so it needn't be nearer the real one than the gap without.", "r²SCAN+U can choose the wrong magnetic order, or give one to a crystal that really has none."], "caution": "Some of these results are doubtful; see the notes after them.", "structure": {"cell": {"a": 7.704, "c": 11.359}, "sites": [["Rb", "4d", 0, 0.5, 0.25], ["Np", "2a", 0, 0, 0], ["I", "4e", 0, 0, 0.2662], ["Cl", "8h", 0.238, 0.238, 0]], "relaxed_in": "r²SCAN+U (U = 1 eV on Np)", "starting_structure": "a calculated one from the Alexandria database"}, "values": {"neel_temperature_K": null}, "ground_state": {"method": "r²SCAN+U", "program": "dft", "energy_above_hull_meV_per_atom": 51, "magnetic_order": "antiferromagnetic"}, "notes_on_the_results": {"notes": ["Because of the f moments of Np, none of the figures below is given as a value.", "They are fitted to E = −Σ J e·e over pairs of unit vectors, so a positive J favours parallel spins. There are 2 couplings, out to 7.9 Å, which take in those of longer bonds. The fit misses the energies by 0.00 meV per spin, where those energies span 0.72 meV per spin. The spins are Np 3.0 μB, by the orders' net moments. Spin–orbit coupling is left out, and the functional describes the f moments of Np badly, so what follows may be far from the truth.", "The chief couplings in meV, each with the first atom's number of such neighbours and how their spins lie: Np–Np −0.01 (4 at 7.70 Å, parallel), −0.09 (8 at 7.87 Å, opposed).", "All of one atom's couplings add up to: Np +0.70 meV. In such a sum each counts as positive where it favours this order. In the model, parallel spins lie 0.72 meV per spin above this order, with the structure held.", "In the model this order is stable against every small turn, so no spiral, canting or other order lies lower.", "In a classical Monte Carlo (UppASD) it orders at 2.1 K, against 2.7 K in mean field. The Curie–Weiss temperature is −2.9 K for these classical spins.", "Magnons, by UppASD's linear spin-wave theory without anisotropy: their band is 0.48 meV wide, and long waves travel at 0.41 km/s in the fastest direction and 0.27 in the slowest.", "The remaining notes are on the crystal's structure and ground state.", "The spins lie 7.7 Å or more apart and hardly couple, so they would be paramagnetic at all but the lowest temperatures."]}, "run_times": {"this_property": ["r²SCAN+U single point, 6 runs (18 atoms, spin-polarised): from 46 s (18 k-points) to 84 s (15 k-points) on 4 vCPUs (Intel Xeon), summing to 7.0 min.", "r²SCAN+U single point, 4 runs (36 atoms, spin-polarised): from 83 s to 2.5 min (both of those: 12 k-points) on 16 vCPUs (Intel Xeon), summing to 7.0 min.", "UppASD, classical Heisenberg Monte Carlo temperature scan with the model's ground state and spin waves (2 spins and 12 couplings per cell, supercells of some thousands of spins): 19 s on 16 vCPUs (AMD EPYC).", "Together these used 2.4 vCPU-hours."]}}